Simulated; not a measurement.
{"molecule": "TiCl4(NCMe)", "what": "How (acetonitrile)tetrachlorotitanium ionises, takes up an electron and breaks into ions, in the gas", "formula": "C2H3Cl4NTi", "ligands": {"NCMe": "acetonitrile"}, "about": "Each species is calculated as one molecule in vacuum, in its lowest form found. Molecules are chosen to fill series, and some have never been made.", "series": ["The ions of MCl4(NCMe), in the gas", "The ions of TiCl4L (L neutral), in the gas", "Ions by the loss of Cl from MCl4(NCMe), in the gas", "Ions by the loss of Cl from TiCl4L (L neutral), in the gas", "Ions by the loss of NCMe from MCl4(NCMe), in the gas", "Ions by the loss of L from TiCl4L (L neutral), in the gas"], "method": {"program": "PySCF 2.15.1, with density fitting. Our own code converges most of its orbitals, by direct minimisation, moves the atoms, and does some of its sums in a faster order.", "structures": "Relaxed in ωB97X-D3(BJ) and def2-TZVP (def2-SVP on C and H past 12 atoms), with core potentials beyond Kr, and with diffuse s and p functions for an anion. Differences of its forces gave the harmonic vibrations. Hirshfeld's charges and spins rest on spherical, spin-restricted Hartree–Fock atoms in their ground configurations, with fractional fillings.", "search": "A neutral's shapes, conformers and spins were searched with the learned potential OrbMol-v2, and then with DFT. Each ion was relaxed in its likely spins, first in def2-SVP, from the neutral's structure, from forms that the potential proposed and, with up to 8 atoms, from stretched and bent ones. It's the lowest form that any start reached, even if its bonds changed. Other isomers weren't searched for, and may lie lower. Anions were also given a start with an acetonitrile bound side-on. DFT then also relaxed TiCl3(NCMe)⁻ from the potential's forms with an acetonitrile split into CH3 and CN on the metal. Whatever its spin, such a further form is given only if, with the shared terms, it's over 0.05 eV below the first in ωB97M-V, and below it in another functional too.", "energies": "Differences of single points on those structures, with all electrons and scalar relativity (X2C), in x2c-TZVPPall with diffuse s, p and d functions (on H, x2c-TZVPall with a diffuse s). Each electronic state is the lowest found in ωB97X-D3(BJ), and the other methods start from it. Open shells are unrestricted, and so is a singlet where that was found to lower it. The main method is ωB97M-V, whose VV10 term is added after convergence, and B2GP-PLYP is a double hybrid. Each species has the spin that is lowest in ωB97M-V, unless all three other functionals put another lower. PBE0, and r²SCAN more so, tend to spread a hole or an extra electron too widely, which makes such ions too stable. An anion counts only if it holds its electron, in ωB97M-V and at its own structure, since the energy of one that doesn't depends on the basis.", "CCSD(T)": "On BHandHLYP's determinant of the same state, in x2c-QZVPPall with diffuse s to f functions (on H, x2c-TZVPPall with diffuse s and p). The empty orbitals are cut to the natural ones with fillings over about 10⁻⁴, and MP2 adds the rest. The valence is correlated, with the outer core of groups 1 to 12 and the filled d shell of groups 13 and 14. It isn't extrapolated to a complete basis.", "shared_terms": "Every method's value includes the same spin–orbit shift, from two-component X2C with Boettger's screening, in a split-valence basis, with 30% exact and 70% non-collinear Slater exchange, whose spin part is scaled where a transition metal's spin would otherwise change. In tests that scaling itself lowered a state by up to 0.14 eV (2% of an ionisation energy), and which states had it isn't recorded. The shift can also miss much of a degenerate level's lowering, which matters most in small radicals of heavy metals. Adiabatic values and thresholds are for 0 K, with the same unscaled zero-point energies. Vertical ones have none. An affinity is positive where the anion lies below the neutral.", "neutrals_whose_search_was_refined_in_PBE0-D3(BJ)_in_dft": ["TiCl4(NCMe)", "TiCl4", "MeCN"]}, "checks_against_measurements": ["On 24 measured vertical ionisation energies of transition metals' compounds (d⁰ and d¹⁰ halides and oxides, metallocenes and two carbonyls), ωB97M-V is off by a mean of 0.22 eV (2.3%), which passes the limit of 5% that was set beforehand, as do its trends. It had no case like this one, so this counts as unchecked.", "On 23 measured adiabatic ionisation energies of transition metals' compounds (small oxides, carbonyls, Cp compounds and three monofluorides), ωB97M-V is off by a mean of 0.22 eV (2.9%), which passes the limit of 5% that was set beforehand, as do its trends. It had no case like this one, so this counts as unchecked.", "On 36 measured adiabatic electron affinities of transition metals' compounds (mostly oxides and carbonyls, with only two halides), ωB97M-V is off by a mean of 0.20 eV (9.8%), which passes the limit of 12% that was set beforehand, as do its trends. It had no case like this one, so this counts as unchecked.", "On 14 measured vertical detachment energies (two thirds of them of metal halides' closed-shell anions), ωB97M-V is off by a mean of 0.13 eV (2.7%), but that is too few to judge. It gave no value for 1 more. Its mean signed error is -2.0%, and its largest is 0.22 eV. Its differences between related molecules are 17% off, and 5 of the 5 that are clearly not zero have the right sign. The other methods' mean errors are PBE0-D3(BJ) 11.1% on 14, r²SCAN-D4 15.0% on 14, B2GP-PLYP-D3(BJ) 5.4% on 14, CCSD(T) 1.2% on 14.", "On 16 measured thresholds of dissociative ionisation (of halomethanes, three hydrides and three carbonyls), ωB97M-V is off by a mean of 0.25 eV (2.1%), which passes the limit of 3% that was set beforehand, as do its trends. It had no case like this one, so this counts as unchecked.", "Vertical affinities and the other thresholds have no check of their own."], "check_of_the_search": "120 of these molecules, of up to 25 atoms, were drawn at random and calculated again from other starts, with twice the search. Of 63 main-group ones, 59 kept their ionisation energies and adiabatic affinity within 0.05 eV (about 0.5% of an ionisation energy), and in 1 a value changed by over 0.2 eV or only one search found the ion. Of 57 with a transition metal, 54 kept their ionisation energies and adiabatic affinity within 0.05 eV (about 0.5% of an ionisation energy), and in none a value changed by over 0.2 eV or only one search found the ion.", "check_in_a_second_code": "Psi4 1.11 repeated ωB97M-V's single points for 56 small molecules drawn at random, from its own first guess and with no search for the electronic state. Of 99 adiabatic ionisation energies and affinities, 88 agree within 0.02 eV (about 0.2% of an ionisation energy, or 1% of an affinity), and 9 differ by over 0.1 eV. In 8 of those Psi4's total energies are the higher, as they would be if it stopped in a higher state. The median difference is 0.3 meV. ", "doubts": ["Some of these results are doubtful; see the notes after them."], "ionisation": {"vertical_ionisation_energy": {"eV": {"ωB97M-V": 10.57, "PBE0-D3(BJ)": 10.21, "r²SCAN-D4": 9.95, "B2GP-PLYP-D3(BJ)": 10.48, "CCSD(T)": 10.59}, "agreement": "They agree on its sign, and span 0.64 eV (6% of ωB97M-V's).", "of_which_eV": {"spin–orbit": -0.03}}, "adiabatic_ionisation_energy": {"eV": {"ωB97M-V": 9.51, "PBE0-D3(BJ)": 9.32, "r²SCAN-D4": 9.3, "B2GP-PLYP-D3(BJ)": 9.48, "CCSD(T)": 9.59}, "agreement": "They agree on its sign, and span 0.29 eV (3% of ωB97M-V's).", "of_which_eV": {"zero-point": 0.0, "spin–orbit": 0.0}}, "the_ion's_relaxation_from_the_neutral's_structure_in_ωB97M-V_eV": -1.08, "the_orbital_that_is_emptied_in_ωB97M-V": {"percent_on": {"Cl 3p": 98}, "rms_radius_Å": 2.1, "without_that_electron_it_is_a": "doublet"}}, "attachment": {"vertical_electron_affinity": {"eV": {"ωB97M-V": 2.12, "PBE0-D3(BJ)": 1.9, "r²SCAN-D4": 1.55, "B2GP-PLYP-D3(BJ)": 1.7, "CCSD(T)": 1.84}, "agreement": "They agree on its sign, and span 0.57 eV (27% of ωB97M-V's).", "of_which_eV": {"spin–orbit": 0.01}}, "adiabatic_electron_affinity": {"the_ion_is": "loosely held pieces", "eV": {"ωB97M-V": 3.17, "PBE0-D3(BJ)": 2.9, "r²SCAN-D4": 2.49, "B2GP-PLYP-D3(BJ)": 2.67, "CCSD(T)": 2.77}, "agreement": "They agree on its sign, and span 0.68 eV (21% of ωB97M-V's).", "of_which_eV": {"zero-point": 0.06, "spin–orbit": 0.0}}, "anion's_vertical_detachment_energy": {"the_ion_is": "loosely held pieces", "eV": {"ωB97M-V": 3.96, "PBE0-D3(BJ)": 3.68, "r²SCAN-D4": 3.2, "B2GP-PLYP-D3(BJ)": 3.41, "CCSD(T)": 3.55}, "agreement": "They agree on its sign, and span 0.76 eV (19% of ωB97M-V's).", "of_which_eV": {"spin–orbit": 0.0}}, "the_ion's_relaxation_from_the_neutral's_structure_in_ωB97M-V_eV": -1.0, "the_extra_electron's_orbital_in_the_relaxed_anion_in_ωB97M-V": {"percent_on": {"Ti 3d": 72, "Cl 3p": 19, "beyond the free atoms' filled and partly filled shells": 8}, "rms_radius_Å": 1.3, "without_that_electron_it_is_a": "singlet"}, "notes": ["TiCl4(NCMe)⁻ has 1 stretched or broken Ti–N bond (6.48 Å). Without the long bond, its pieces are TiCl4 (Hirshfeld charge -0.90) and C2H3N (Hirshfeld charge -0.10).", "A spectrum is unlikely to show the adiabatic value, since that form is so unlike the neutral, and a barrier may lie between them.", "In the search's def2-SVP, the lowest form with the neutral's bonds is a doublet 0.4 eV higher, which may not be a minimum."]}, "breaking": {"a_threshold_is": "The least energy that an electron has to bring, for two parts at rest in their lowest forms. An ion can appear later than that, since no barrier or rate of breaking is calculated, and attachment happens only at the molecule's resonances, which aren't calculated either. A negative threshold means that the step gives out energy. To break a bond into neutrals or an ion pair, an electron usually has to excite the molecule first, which can take several eV more than the energy given. Only the breaks that are listed were calculated, and another, such as one within a ligand or the loss of H2 or HX, may need less.", "breaks": [{"parts": [{"species": "TiCl3(NCMe)", "name": "(acetonitrile)trichlorotitanium", "spins": {"TiCl3(NCMe)": "doublet", "TiCl3(NCMe)⁺": "singlet", "TiCl3(NCMe)⁻": "singlet"}, "in_ωB97M-V_eV": {"adiabatic ionisation energy": 7.29, "adiabatic electron affinity, to TiCl3(NCMe)⁻ (rearranged)": 2.2}, "notes": ["TiCl3(NCMe)⁻ has 1 new Ti–C contact at a bonding distance (1.96 Å).", "In the search's def2-SVP, the lowest form with the neutral's bonds is a triplet 0.5 eV higher, which may not be a minimum."]}, {"species": "Cl", "name": "chlorine atom", "spins": {"Cl": "doublet", "Cl⁺": "triplet", "Cl⁻": "singlet"}, "in_ωB97M-V_eV": {"adiabatic ionisation energy": 12.99, "adiabatic electron affinity": 3.59}}], "thresholds": [{"bond dissociation energy at 0 K": "TiCl4(NCMe) → TiCl3(NCMe) + Cl", "eV": {"ωB97M-V": 2.89, "PBE0-D3(BJ)": 3.08, "r²SCAN-D4": 3.46, "B2GP-PLYP-D3(BJ)": 3.32, "CCSD(T)": 3.23}, "agreement": "They agree on its sign, and span 0.57 eV (20% of ωB97M-V's).", "of_which_eV": {"zero-point": -0.06, "spin–orbit": -0.04}}, {"dissociative ionisation": "e⁻ + TiCl4(NCMe) → TiCl3(NCMe)⁺ + Cl + 2 e⁻", "eV": {"ωB97M-V": 10.18, "PBE0-D3(BJ)": 10.15, "r²SCAN-D4": 10.2, "B2GP-PLYP-D3(BJ)": 10.16, "CCSD(T)": 10.19}, "agreement": "They agree on its sign, and span 0.05 eV (0% of ωB97M-V's).", "of_which_eV": {"zero-point": -0.03, "spin–orbit": -0.04}, "dissociation_energy_of_TiCl4(NCMe)⁺_into_these_in_ωB97M-V_eV": 0.67}, {"dissociative ionisation": "e⁻ + TiCl4(NCMe) → TiCl3(NCMe) + Cl⁺ + 2 e⁻", "eV": {"ωB97M-V": 15.88, "PBE0-D3(BJ)": 16.05, "r²SCAN-D4": 16.49, "B2GP-PLYP-D3(BJ)": 16.2, "CCSD(T)": 16.13}, "agreement": "They agree on its sign, and span 0.61 eV (4% of ωB97M-V's).", "of_which_eV": {"zero-point": -0.06, "spin–orbit": -0.01}, "dissociation_energy_of_TiCl4(NCMe)⁺_into_these_in_ωB97M-V_eV": 6.36}, {"dissociative attachment": "e⁻ + TiCl4(NCMe) → TiCl3(NCMe)⁻ (rearranged) + Cl", "eV": {"ωB97M-V": 0.69, "PBE0-D3(BJ)": 0.77, "r²SCAN-D4": 0.97, "B2GP-PLYP-D3(BJ)": 0.88, "CCSD(T)": 0.72}, "agreement": "They agree on its sign, and span 0.28 eV (41% of ωB97M-V's).", "of_which_eV": {"zero-point": -0.07, "spin–orbit": -0.04}, "dissociation_energy_of_TiCl4(NCMe)⁻_into_these_in_ωB97M-V_eV": 3.87}, {"dissociative attachment": "e⁻ + TiCl4(NCMe) → TiCl3(NCMe) + Cl⁻", "eV": {"ωB97M-V": -0.69, "PBE0-D3(BJ)": -0.44, "r²SCAN-D4": -0.11, "B2GP-PLYP-D3(BJ)": -0.19, "CCSD(T)": -0.29}, "agreement": "They agree on its sign, and span 0.58 eV (84% of ωB97M-V's).", "of_which_eV": {"zero-point": -0.06, "spin–orbit": 0.0}, "dissociation_energy_of_TiCl4(NCMe)⁻_into_these_in_ωB97M-V_eV": 2.48}, {"ion pair": "e⁻ + TiCl4(NCMe) → TiCl3(NCMe)⁺ + Cl⁻ + e⁻", "eV": {"ωB97M-V": 6.59, "PBE0-D3(BJ)": 6.63, "r²SCAN-D4": 6.63, "B2GP-PLYP-D3(BJ)": 6.65, "CCSD(T)": 6.67}, "agreement": "They agree on its sign, and span 0.08 eV (1% of ωB97M-V's).", "of_which_eV": {"zero-point": -0.03, "spin–orbit": 0.0}}]}, {"parts": [{"species": "TiCl4", "name": "titanium tetrachloride", "spins": {"TiCl4": "singlet", "TiCl4⁺": "doublet", "TiCl4⁻": "doublet"}, "in_ωB97M-V_eV": {"adiabatic ionisation energy": 11.32, "adiabatic electron affinity": 3.11}}, {"species": "MeCN", "name": "acetonitrile", "spins": {"MeCN": "singlet", "MeCN⁺": "doublet"}, "in_ωB97M-V_eV": {"adiabatic ionisation energy": 11.86}, "notes": ["No form of MeCN⁻ was found that holds its electron and lies less than 1 eV above MeCN, in ωB97X-D3(BJ) and without zero-point energy."]}], "thresholds": [{"bond dissociation energy at 0 K": "TiCl4(NCMe) → TiCl4 + MeCN", "eV": {"ωB97M-V": 0.37, "PBE0-D3(BJ)": 0.4, "r²SCAN-D4": 0.39, "B2GP-PLYP-D3(BJ)": 0.42, "CCSD(T)": 0.4}, "agreement": "They agree on its sign, and span 0.05 eV (14% of ωB97M-V's).", "of_which_eV": {"zero-point": -0.04, "spin–orbit": 0.0}}, {"dissociative ionisation": "e⁻ + TiCl4(NCMe) → TiCl4⁺ + MeCN + 2 e⁻", "eV": {"ωB97M-V": 11.69, "PBE0-D3(BJ)": 11.55, "r²SCAN-D4": 11.5, "B2GP-PLYP-D3(BJ)": 11.7, "CCSD(T)": 11.78}, "agreement": "They agree on its sign, and span 0.28 eV (2% of ωB97M-V's).", "of_which_eV": {"zero-point": -0.05, "spin–orbit": 0.0}, "dissociation_energy_of_TiCl4(NCMe)⁺_into_these_in_ωB97M-V_eV": 2.18}, {"dissociative ionisation": "e⁻ + TiCl4(NCMe) → TiCl4 + MeCN⁺ + 2 e⁻", "eV": {"ωB97M-V": 12.24, "PBE0-D3(BJ)": 12.18, "r²SCAN-D4": 12.07, "B2GP-PLYP-D3(BJ)": 12.48, "CCSD(T)": 12.54}, "agreement": "They agree on its sign, and span 0.47 eV (4% of ωB97M-V's).", "of_which_eV": {"zero-point": -0.18, "spin–orbit": 0.0}, "dissociation_energy_of_TiCl4(NCMe)⁺_into_these_in_ωB97M-V_eV": 2.72}, {"dissociative attachment": "e⁻ + TiCl4(NCMe) → TiCl4⁻ + MeCN", "eV": {"ωB97M-V": -2.74, "PBE0-D3(BJ)": -2.44, "r²SCAN-D4": -2.06, "B2GP-PLYP-D3(BJ)": -2.23, "CCSD(T)": -2.33}, "agreement": "They agree on its sign, and span 0.68 eV (25% of ωB97M-V's).", "of_which_eV": {"zero-point": -0.08, "spin–orbit": 0.0}, "dissociation_energy_of_TiCl4(NCMe)⁻_into_these_in_ωB97M-V_eV": 0.44}, {"ion pair": "e⁻ + TiCl4(NCMe) → TiCl4⁻ + MeCN⁺ + e⁻", "eV": {"ωB97M-V": 9.13, "PBE0-D3(BJ)": 9.35, "r²SCAN-D4": 9.62, "B2GP-PLYP-D3(BJ)": 9.84, "CCSD(T)": 9.81}, "agreement": "They agree on its sign, and span 0.71 eV (8% of ωB97M-V's).", "of_which_eV": {"zero-point": -0.22, "spin–orbit": 0.0}}]}], "notes": ["In ωB97M-V the lowest dissociative ionisation here is e⁻ + TiCl4(NCMe) → TiCl3(NCMe)⁺ + Cl + 2 e⁻, at 10.18 eV. It's the lowest in the other methods too.", "In ωB97M-V the lowest dissociative attachment here is e⁻ + TiCl4(NCMe) → TiCl4⁻ + MeCN, at -2.74 eV. It's the lowest in the other methods too."]}, "structures": [{"species": "TiCl4(NCMe)", "spin": "singlet", "in_ωB97X-D3(BJ)": {"parts": [{"part": "Ti", "count": 1, "Hirshfeld_charge_e": 0.39}, {"part": "Cl", "count": 1, "distances_Å": {"Ti–Cl": 2.184}, "Hirshfeld_charge_e": -0.15}, {"part": "Cl", "count": 3, "distances_Å": {"Ti–Cl": 2.195}, "Hirshfeld_charge_e": -0.15}, {"part": "NCMe", "count": 1, "distances_Å": {"Ti–N": 2.294}, "Hirshfeld_charge_e": 0.22}], "angles_degrees": {"Cl–Ti–Cl": [98, 118], "Cl–Ti–N": [82, 180]}, "zero_point_energy_eV": 1.452, "atoms_Å": "Ti 0.000 0.000 0.000; Cl -0.335 2.158 -0.002; Cl -0.701 -0.403 2.041; Cl 2.164 0.042 -0.365; Cl -1.331 -0.498 -1.673; C 0.737 -4.836 -0.013; C 0.520 -3.396 -0.006; N 0.351 -2.267 -0.002; H 1.807 -5.042 -0.056; H 0.246 -5.272 -0.883; H 0.319 -5.269 0.897"}}, {"species": "TiCl4(NCMe)⁺", "spin": "doublet", "⟨S²⟩_in_ωB97M-V": 0.76, "starts_relaxed": {"by the learned potential": 26, "by DFT": 2}, "in_ωB97X-D3(BJ)": {"parts": [{"part": "Ti", "count": 1, "Hirshfeld_charge_e": 0.47, "Hirshfeld_spin": 0.0}, {"part": "Cl", "count": 1, "distances_Å": {"Ti–Cl": 2.305}, "Hirshfeld_charge_e": 0.09, "Hirshfeld_spin": 0.5}, {"part": "Cl", "count": 1, "distances_Å": {"Ti–Cl": 2.322}, "Hirshfeld_charge_e": 0.07, "Hirshfeld_spin": 0.49}, {"part": "Cl", "count": 2, "distances_Å": {"Ti–Cl": 2.12}, "Hirshfeld_charge_e": -0.01, "Hirshfeld_spin": 0.0}, {"part": "NCMe", "count": 1, "distances_Å": {"Ti–N": 2.102}, "Hirshfeld_charge_e": 0.38, "Hirshfeld_spin": 0.0}], "angles_degrees": {"Cl–Ti–Cl": [66, 101, 111, 124, 125], "Cl–Ti–N": [84, 95, 96, 150]}, "zero_point_energy_eV": 1.452, "atoms_Å": "Ti 0.000 0.000 0.000; Cl -0.844 1.980 0.824; Cl -1.287 -0.251 1.916; Cl 2.078 0.419 -0.009; Cl -0.799 0.000 -1.963; C 0.569 -4.656 0.196; C 0.372 -3.220 0.165; N 0.217 -2.086 0.139; H 0.592 -4.992 1.234; H 1.515 -4.896 -0.293; H -0.255 -5.140 -0.333"}}, {"species": "TiCl4(NCMe)⁻", "spin": "doublet", "⟨S²⟩_in_ωB97M-V": 0.75, "starts_relaxed": {"by the learned potential": 26, "by DFT": 4}, "in_ωB97X-D3(BJ)": {"parts": [{"part": "Ti", "count": 1, "Hirshfeld_charge_e": 0.27, "Hirshfeld_spin": 0.89}, {"part": "Cl", "count": 3, "distances_Å": {"Ti–Cl": 2.27}, "Hirshfeld_charge_e": -0.3, "Hirshfeld_spin": 0.02}, {"part": "Cl", "count": 1, "distances_Å": {"Ti–Cl": 2.282}, "Hirshfeld_charge_e": -0.29, "Hirshfeld_spin": 0.03}, {"part": "NCMe", "count": 1, "distances_Å": {"Ti–N": 6.476}, "Hirshfeld_charge_e": -0.1, "Hirshfeld_spin": 0.0}], "angles_degrees": {"Cl–Ti–Cl": [105, 106, 110, 113], "Cl–Ti–N": [69, 175]}, "zero_point_energy_eV": 1.391, "atoms_Å": "Ti 0.000 0.000 0.000; Cl 0.040 2.269 -0.005; Cl -1.196 -0.872 1.735; Cl 2.175 -0.680 0.133; Cl -0.973 -0.879 -1.866; C 0.229 -3.859 0.014; C 0.332 -5.316 0.021; N 0.412 -6.463 0.026; H -0.262 -3.516 -0.897; H 1.221 -3.407 0.063; H -0.351 -3.514 0.870"}}], "notes_on_the_results": {"doubts": ["ωB97M-V is 0.68 eV from CCSD(T) for e⁻ + TiCl4(NCMe) → TiCl4⁻ + MeCN⁺ + e⁻ (and over 0.35 eV for the adiabatic electron affinity, the anion's vertical detachment energy and 2 more thresholds), so the main value is unsure.", "CCSD(T) is unsure, since its triples move it by 0.85 eV for e⁻ + TiCl4(NCMe) → TiCl3(NCMe) + Cl⁺ + 2 e⁻ (and over 0.6 eV for the vertical electron affinity, the adiabatic electron affinity, the anion's vertical detachment energy and 4 more thresholds)."]}, "run_times": ["ωB97X-D3(BJ) relaxations of a neutral species, with its vibrations, and its single points in four functionals and with spin–orbit coupling, and its ions at that structure, its Hartree–Fock orbitals and its dipole in small fields, in PySCF, 2 runs (10 to 11 atoms): 1,462 to 2,735 s each on 8 vCPUs (AMD EPYC).", "CCSD(T) in a quadruple-zeta basis, in PySCF, 11 runs (10 to 11 atoms): 721 to 12,267 s each on 32 vCPUs (AMD EPYC, Intel Xeon).", "search over the ions' shapes, conformers and spins, with the learned potential OrbMol-v2, 4 runs (5 to 11 atoms): 18 to 47 s each on 4 vCPUs (AMD EPYC, Intel Xeon).", "ωB97X-D3(BJ) relaxations of a cation, with its vibrations, and its single points in four functionals and with spin–orbit coupling, in PySCF, 2 runs (10 to 11 atoms): 815 to 1,967 s each on 8 vCPUs (AMD EPYC).", "ωB97X-D3(BJ) relaxations of an anion, with its vibrations, and its single points in four functionals and with spin–orbit coupling, in PySCF, 2 runs (10 to 11 atoms): 1,781 to 3,079 s each on 8 vCPUs (AMD EPYC).", "CCSD(T) in a quadruple-zeta basis, in PySCF, with no result as it ran out of memory: 8,704 s on 32 vCPUs (Intel Xeon).", "CCSD(T) in a quadruple-zeta basis, in PySCF (11 atoms): 12,613 s on 60 vCPUs (AMD EPYC).", "search over shapes, conformers and spins, with the learned potential OrbMol-v2 (10 atoms): 32 s on 4 vCPUs (AMD EPYC).", "ωB97X-D3(BJ) relaxations of an anion, with a single point in ωB97M-V, in PySCF (10 atoms): 382 s on 4 vCPUs (AMD EPYC).", "ωB97X-D3(BJ) relaxations of a neutral species, with its vibrations, and its single points in four functionals and with spin–orbit coupling, and its ions at that structure, its Hartree–Fock orbitals and its dipole in small fields, in PySCF, 3 runs (1 to 6 atoms): 20 to 949 s each on 4 vCPUs (AMD EPYC).", "CCSD(T) in a quadruple-zeta basis, in PySCF, 5 runs (1 to 6 atoms): 6 to 49 s each on 4 vCPUs (AMD EPYC, Intel Xeon).", "ωB97X-D3(BJ) relaxations of a cation, with its vibrations, and its single points in four functionals and with spin–orbit coupling, in PySCF, 3 runs (1 to 6 atoms): 14 to 851 s each on 4 vCPUs (AMD EPYC).", "ωB97X-D3(BJ) relaxations of an anion, with its vibrations, and its single points in four functionals and with spin–orbit coupling, in PySCF, 2 runs (1 to 5 atoms): 13 to 636 s each on 4 vCPUs (AMD EPYC).", "CCSD(T) in a quadruple-zeta basis, in PySCF, 6 runs (5 atoms): 340 to 2,077 s each on 16 vCPUs (AMD EPYC).", "ωB97X-D3(BJ) relaxations of an anion, in PySCF (6 atoms): 135 s on 4 vCPUs (AMD EPYC)."]}